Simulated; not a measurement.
{"film": "amorphous In–Ga–Zn oxide (In:Ga:Zn = 1:3:2)", "defect": "a proton", "series": "Protons in whole cells of amorphous In–Ga–Zn oxides, from film to film", "method": "Plane-wave PAW DFT in our DFT code, at the one k-point (¼, ¼, ¼) and at the film's own fixed lattice. r²SCAN found the structures, with the middle of a smooth cutoff at 330 eV in the searches and then at 540 eV. HSE06, DD-PBE0 and HISS are single points at those structures, at 510 eV. DD-PBE0 has 1/ε∞ = 0.294 of exact exchange, by the film's calculated ε∞, and HISS is a double range-separated hybrid. An even number of electrons was relaxed without spin, and then tested for a lower magnetic state in r²SCAN, but not in the hybrids. \"HSE06, relaxed\" has each structure converged again in HSE06. The search alone was at the k-point (½, ½, ½). A site is named by the metals about its O in the perfect film. The proton was relaxed from three starts on every O, and from more on the lower ones, with no anneal of the film. The hydride was relaxed in holes throughout the cell, and again about the lowest. A minimum or a hop wasn't kept if its atoms that move over 0.5 Å are 20 or more, and form a chain across the cell, and so join their own images. A glass can relax for good when it's disturbed. So at low or limiting minima the defect was undone and the film relaxed, and any gain of over 0.05 eV was added back there, and at each minimum that is nearer to that film than to the first. That test can miss a gain, so a low site may still owe some of its depth to one. It can also find a gain that a form hadn't taken, which puts that form too high. At −1, H was also searched throughout the cell as a hydroxyl beside two electrons that metals trap, mostly by drawing two metals together as the O between them made way. That search was at (¼, ¼, ¼), and passed over any form whose undoing left the glass itself lower. Each such form has its own correction for images. It had no hops, so how fast it arises is unknown. Hops between those minima were then tried in rounds, the likeliest to carry the flow first, by nudged elastic bands or from guessed saddles, and each saddle was converged and relaxed down both sides. It gets the lesser of their gains, and lies no lower than either. A converged elastic band also joins its own ends, at its top, and a low one that failed to was run longer, with twice the images. A band can step over a narrow saddle or a gain, or pass through a minimum or a hop that spans the cell, and so may join its ends too low. The search paired only minima whose O lie within 3.5 Å in the perfect film, and tried at most two hops between two O. But the film can shift two O together, so a last stage also allowed pairs whose O lie further apart, and any hop that was guessed to be low. It tried those that were likely to lower the way across, in up to six rounds. The long-range barrier is the top of the lowest way that was found from a site to its own periodic image, over the cell's lowest site, without the zero-point energy. The diffusivity D is that of one defect in equilibrium on the whole periodic network, as the mean of three axes. The search aims at the lowest way in any direction, so D is often that of one channel, which repeats from cell to cell. Rates are from harmonic transition-state theory with quantum modes and no thermal expansion, times Skodje and Truhlar's tunnelling factor for a parabolic barrier. A prefactor is one saddle's rate divided by exp(−barrier/kT), so it includes the zero-point energy, which the barrier leaves out. Every method's rate has r²SCAN's prefactor, in which any other mode within 15 cm⁻¹ of zero counts as 15. The modes are the whole cell's, at the search's settings. A site's share of the time includes its vibrations' free energy, and a rate from the lowest site counts only for that site's share. Only the sites and saddles that matter most were converged at 540 eV, and have their own hybrids and modes. The rest keep the search's energies, moved as those moved on average, though a hybrid can reorder them by a few tenths of an eV. A linear fit of ours, of the hybrids' energies to interatomic distances, then picked any further minima of charge +1 that a hybrid might put under the lowest, and up to three of those were converged too. One was passed over if it lay in another relaxed film, or if its own or a neighbour's undoing showed a gain in r²SCAN, or by that fit one of over half its depth in a hybrid. No value is the fit's. It also picked saddles to converge, where their assumed heights made a hybrid's way across seem too low or too high. A step's free energy is never taken as lower than that of either end. Where unconverged minima more than halved D in that way, the weightiest were converged too. A missed hop would make D too low, and a missed deeper site too high. A real film also has rarer and deeper sites than one cell, and other defects that trap, so fewer defects should move more slowly there. A formation energy has the Fermi level at the same method's conduction edge, with the atoms at rest, counts O from ½O₂ and H from ½H₂, and has Kumagai and Oba's correction for a charge's images, as the mean over the cell's converged structures at that charge. The level is the Fermi level at which the lowest forms that were found at the two charges tie, wherever they lie in the cell. It's counted from that edge, so one in the gap is negative. D at the edge is for the Fermi level at the conduction edge, if the proton freely becomes the cell's lowest hydride or, where that was searched, its lowest hydroxyl beside two trapped electrons, which are assumed not to move. It counts H's own three modes in each. A hydride can in fact hop, which may raise it by several decades where the (+1/−1) level is in the gap, while a lower form at −1 would lower it. In, Ga and Zn count as bonded to O within 2.65, 2.35 and 2.5 Å, and to H within 2.45, 2.2 and 2.25. A bond to O is broken or made if it passes that by 0.15 Å on both sides.", "film's_making": "The film is modelled by 8 cubic, periodic and stoichiometric cells of 168 atoms, with no surface and no hydrogen of their own. A learned potential cooled each from a melt, at 10 K/ps from 1,900 to 700 K, at no pressure. r²SCAN relaxed the cells to zero pressure, though a cube keeps a shear stress of about 1 GPa, and aged them: it put a vacancy (neutral, and +2) or a proton at each O, or a hydride beside each metal atom, relaxed, undid that and relaxed again, and kept any form that was over 0.04 eV lower with no O–O or metal–metal bond. A wider search can still find lower ones. A sputtered or ALD film isn't made so, and its structure may differ.", "known_errors": "In six cells of different compositions, r²SCAN's search went on with more starts at every O and about 70% more hops, but within its limits on which minima it pairs. That moved the barrier by at most 0.04 eV (3%), and D at 300 °C by at most 0.4 of a decade. An anneal by a learned potential, of 32 ps at up to 900 K, then led to a deeper site in two, by 0.12 and 0.18 eV (9 and 15% of the barrier, and about a decade in D), or in all six, by up to 0.5, if changes that span the cell count. In 14 cells the lowest site and the two weightiest saddles were converged again in a cell eight times as large, in r²SCAN at the lower cutoff and with no new search. The heights of 27 saddles moved by 0.12 eV (root mean square; 9% of the mean barrier), and by up to 0.3, while 1 didn't converge. None of those cells was of lowered density. Some of a site's depth in a hybrid may be a gain of the film's that r²SCAN lacks. The remaining tests were of single hops in such films. At the full cutoff and with opposite finite differences, 12 hops' r²SCAN prefactors moved by 0.08 of a decade (root mean square; 20%), but the harmonic approximation itself wasn't tested. At the same structures, 31 r²SCAN barriers differed in VASP by 0.05 eV (root mean square; 6%). Against the RPA at the same structures, 36 barriers of defects with H were on average 12% lower in r²SCAN, and 7 to 8% in HSE06 and DD-PBE0, while HISS's scattered by 12%. For 24 of bare vacancies, the root mean square difference was 5% in HSE06 and DD-PBE0, 10% in r²SCAN and 14% in HISS.", "lab_check": "For H⁺ in crystalline In₂O₃, HSE06's diffusivity at 450 °C was 6 times the measured one, within our bar of 30 times, but its activation energy was 44% (0.21 eV) too high, which misses our bar of 25%. In amorphous InGaZnO₄, HSE06's diffusivity (a geometric mean of eight cells) was off from four measured ones by a factor of 12 (from the logarithms' root mean square), within the bar of 30, being about 12 times too low at 100 °C and 19 times too high at 400. Its activation energy was 54% (0.44 eV) over the slope through those four, which misses the bar of 25%, and the other methods' were 46 to 68% over. The search was widened after the first comparison, in which HSE06 had a factor of 14 and 61%. The four are from one study, by way of a later paper's figure, of films rich in H whose ratio we took to be 1:1:1, and don't lie on one line: deuterium's slope up to 200 °C is 0.89 eV, and H's from 300 °C is 1.29. In crystalline ZnO, where we set no bar as measured slopes disagree, HSE06's diffusivity at 300 °C was about 85 times two measured ones, which traps may lower. Models of films' anneals and transistors' drift that were built on like calculations have missed their tests against measurements.", "cell": {"name": "cell 6", "atoms": "In12 Ga36 Zn24 O96", "side_Å": 12.77, "film's_density_g/cm³": 5.48, "defects_per_cm³": "5e+20"}, "search": "432 relaxations and 361 tried hops (1 of them in the last stage) gave 286 minima and 288 saddles that were kept. Of those, 4 sites and 11 tops were converged at 540 eV and kept, which in r²SCAN at 300 °C have 98% of the defect's time and 58% of the resistance. The main ones are given.", "lowest_sites": [{"site": "O 144 (Ga2Zn)", "hydrogen": [{"nearest_O_Å": 1.006, "next_O_Å": 1.55, "between_those_O_Å": 2.55, "nearest_O's_metals": "Ga at 1.93 Å (5 O), Ga at 1.94 Å (6 O), Zn at 2.15 Å (6 O)", "Bader_charge_e": 0.62}], "film's_change": {"furthest_move": "O by 0.20 Å"}, "over_the_lowest_eV": {"r²SCAN": 0.0, "HSE06": 0.0, "DD-PBE0": 0.0, "HISS": 0.0, "HSE06, relaxed": 0.0}, "share_of_the_defect's_time_in_r²SCAN": {"100 °C": "100%", "400 °C": "88%"}}, {"site": "O 99 (InGaZn)", "hydrogen": [{"nearest_O_Å": 0.975, "next_O_Å": 2.16, "between_those_O_Å": 3.08, "nearest_O's_metals": "Ga at 1.87 Å (4 O), In at 2.20 Å (5 O)", "Bader_charge_e": 0.61}], "film's_change": {"furthest_move": "O by 0.71 Å", "move_over_0.5_Å": "1 O", "bonds_broken": "2 Zn–O"}, "over_the_lowest_eV": {"r²SCAN": 0.19, "HSE06": 0.17, "DD-PBE0": 0.16, "HISS": 0.1, "HSE06, relaxed": 0.17}, "share_of_the_defect's_time_in_r²SCAN": {"100 °C": "0%", "400 °C": "2%"}}], "lowest_way_across_in_r²SCAN": {"steps": 30, "sites": "O 96 (InGa2), O 100 (InZn2), O 103 (In2Zn), O 145 (GaZn2), O 153 (InGa2), O 157 (Ga2Zn), O 131 (In2Zn2), O 89 (Ga2Zn), O 128 (Ga2Zn), O 141 (GaZn3), O 167 (GaZn3), O 137 (InGaZn), O 109 (In3Zn), O 110 (InGaZn), O 144 (Ga2Zn), O 118 (Ga2Zn), O 96 (InGa2)"}, "limiting_steps": [{"step": "the proton moves to another O", "top": "a saddle", "sites": ["GaZn3", "Ga2Zn"], "H_moves_Å": 3.41, "film's_change": {"furthest_move": "Zn by 0.56 Å", "move_over_0.5_Å": "1 Zn", "bonds_made": "2 Ga–O and 1 Zn–O"}, "hydrogen": [{"nearest_O_Å": 1.215, "next_O_Å": 1.29, "between_those_O_Å": 2.49, "nearest_O's_metals": "Ga at 1.93 Å (4 O), Zn at 1.96 Å (4 O), Zn at 2.30 Å (5 O), Zn at 2.46 Å (5 O)", "Bader_charge_e": 0.59}], "atoms_within_3.5_Å_of_the_moving_H_xyz": "H 0.00 0.00 0.00; O 0.02 1.02 -0.66; O -0.17 -0.97 0.84; Zn -1.84 0.39 0.82; O -1.27 -1.38 -1.42; O 2.01 -1.05 -0.66; Zn 1.92 0.86 -1.15; Ga 1.67 -1.31 1.25; Ga 0.27 2.42 0.64; Ga 0.67 -1.81 -1.78; O -0.84 1.67 1.90; Zn -1.54 0.48 -2.26; Ga -1.18 -2.52 0.33; O 1.72 0.24 2.38; O -2.90 1.15 -0.75; O 2.18 2.36 0.29; O -2.75 -1.35 1.31; O 0.29 -3.32 -0.74", "imaginary_wavenumber_cm⁻¹": 1086, "over_the_lowest_site_eV": {"r²SCAN": 1.28, "HSE06": 1.35, "DD-PBE0": 1.4, "HISS": 1.52, "HSE06, relaxed": 1.35}, "prefactor_from_r²SCAN's_lowest_site_THz": {"100 °C": 2300.0, "200 °C": 720.0, "300 °C": 380.0, "400 °C": 260.0}, "share_of_the_network's_resistance_in_r²SCAN": {"100 °C": "27%", "400 °C": "14%"}}, {"step": "the proton turns on its O", "top": "a saddle", "sites": ["Ga3"], "H_moves_Å": 2.01, "film's_change": {"furthest_move": "O by 0.53 Å", "move_over_0.5_Å": "1 O"}, "hydrogen": [{"nearest_O_Å": 0.964, "next_O_Å": 2.17, "between_those_O_Å": 2.91, "nearest_O's_metals": "Ga at 1.84 Å (4 O), Ga at 1.91 Å (4 O)", "Bader_charge_e": 0.58}], "atoms_within_3.5_Å_of_the_moving_H_xyz": "H 0.00 0.00 0.00; O -0.81 0.16 0.50; O 1.56 1.31 -0.73; O 0.66 -1.84 -0.96; Ga 1.48 -0.28 -1.65; Ga -1.83 0.98 -0.89; Ga -0.37 -0.40 2.21; O -0.72 0.34 -2.20; O 0.32 -2.09 2.06; O 1.02 0.67 2.80; Ga 0.85 -2.97 0.48; In 3.07 1.04 0.74; Zn -2.72 -1.92 -0.83; O -3.29 -0.09 -1.00", "imaginary_wavenumber_cm⁻¹": 643, "over_the_lowest_site_eV": {"r²SCAN": 1.27, "HSE06": 1.23, "DD-PBE0": 1.22, "HISS": 1.22, "HSE06, relaxed": 1.19}, "prefactor_from_r²SCAN's_lowest_site_THz": {"100 °C": 170.0, "200 °C": 180.0, "300 °C": 190.0, "400 °C": 200.0}, "share_of_the_network's_resistance_in_r²SCAN": {"100 °C": "7%", "400 °C": "8%"}, "sets_the_barrier_in": ["HSE06", "DD-PBE0", "HISS", "HSE06, relaxed"]}, {"step": "the proton moves to another O, with its O–H bond whole at the top", "top": "a saddle", "sites": ["Ga2Zn", "Ga3"], "H_moves_Å": 2.12, "film's_change": {"furthest_move": "Ga by 0.51 Å", "move_over_0.5_Å": "1 Ga", "bonds_broken": "1 Ga–O"}, "hydrogen": [{"nearest_O_Å": 1.04, "next_O_Å": 1.44, "between_those_O_Å": 2.44, "nearest_O's_metals": "Ga at 1.85 Å (4 O), Ga at 1.93 Å (6 O)", "Bader_charge_e": 0.62}], "atoms_within_3.5_Å_of_the_moving_H_xyz": "H 0.00 0.00 0.00; O -0.50 0.81 -0.42; O 0.97 -1.04 0.21; Ga 1.19 1.50 -0.67; Ga -1.82 -0.27 -1.31; Ga -0.30 -1.96 1.15; O -1.86 -1.43 0.25; O -0.39 -0.84 -2.57; O -1.35 1.39 2.08; O 2.83 0.84 -0.14; Ga 2.78 -0.92 0.61; O 1.17 2.85 0.60; O 0.12 -1.49 2.89; O 1.22 1.72 -2.49; O -3.26 0.99 -0.45; Ga -3.01 1.04 1.39", "imaginary_wavenumber_cm⁻¹": 137, "over_the_lowest_site_eV": {"r²SCAN": 1.26, "HSE06": 1.26, "DD-PBE0": 1.27, "HISS": 1.26, "HSE06, relaxed": 1.26}, "prefactor_from_r²SCAN's_lowest_site_THz": {"100 °C": 72.0, "200 °C": 62.0, "300 °C": 56.0, "400 °C": 52.0}, "share_of_the_network's_resistance_in_r²SCAN": {"100 °C": "8%", "400 °C": "9%"}}, {"step": "the proton moves to another O", "top": "a saddle", "sites": ["Ga2Zn", "InGa2"], "H_moves_Å": 0.56, "film's_change": {"furthest_move": "O by 0.21 Å"}, "hydrogen": [{"nearest_O_Å": 1.139, "next_O_Å": 1.28, "between_those_O_Å": 2.41, "nearest_O's_metals": "Ga at 1.89 Å (4 O), Ga at 2.04 Å (6 O), Zn at 2.22 Å (4 O)", "Bader_charge_e": 0.61}], "atoms_within_3.5_Å_of_the_moving_H_xyz": "H 0.00 0.00 0.00; O 0.60 -0.45 -0.85; O -0.77 0.48 0.90; Zn -1.22 -1.70 -0.60; Ga -0.55 2.17 0.23; Ga 2.29 -0.82 -0.08; Ga -1.07 -0.66 2.33; Ga 0.58 0.82 -2.45; O -0.99 2.01 -1.57; O -1.11 -2.16 1.30; O 1.08 2.53 0.99; O -2.83 -0.73 -0.90; O 2.63 -0.41 1.69; O 1.57 2.16 -1.68; In 1.64 1.28 2.57; O 0.33 -0.13 3.37; O -0.79 -0.24 -3.39", "imaginary_wavenumber_cm⁻¹": 221, "over_the_lowest_site_eV": {"r²SCAN": 1.24, "HSE06": 1.26, "DD-PBE0": 1.29, "HISS": 1.35, "HSE06, relaxed": 1.26}, "prefactor_from_r²SCAN's_lowest_site_THz": {"100 °C": 580.0, "200 °C": 330.0, "300 °C": 230.0, "400 °C": 180.0}, "share_of_the_network's_resistance_in_r²SCAN": {"100 °C": "0%", "400 °C": "0%"}, "sets_the_barrier_in": ["r²SCAN"]}], "long-range_barrier_eV": {"r²SCAN": 1.24, "HSE06": 1.23, "DD-PBE0": 1.22, "HISS": 1.22, "HSE06, relaxed": 1.19}, "its_range_across_methods": {"eV": 0.04, "percent_of_their_mean": 4}, "that_barrier_plus_the_lowest_site's_formation_energy_eV": {"r²SCAN": 0.47, "HSE06": 0.71, "DD-PBE0": 1.18, "HISS": 1.09, "HSE06, relaxed": 0.73}, "level_(+1/−1)_between_the_lowest_forms,_with_H⁻_alone_at_−1,_from_the_conduction_edge_eV": {"r²SCAN": 0.64, "HSE06": 0.46, "DD-PBE0": 0.0, "HISS": 0.15, "HSE06, relaxed": 0.42}, "that_level_with_the_lower_of_H⁻_and_a_hydroxyl_beside_two_trapped_electrons_eV": {"r²SCAN": 0.56, "HSE06": 0.31, "DD-PBE0": -0.15, "HISS": -0.03, "HSE06, relaxed": 0.27}, "methods_agree_on_that_one's_sign": false, "diffusivity": {"100 °C": {"log10_of_D_in_cm²/s": {"r²SCAN": -16.2, "HSE06": -16.3, "DD-PBE0": -16.4, "HISS": -16.5, "HSE06, relaxed": -16.0}, "range_in_decades": 0.5, "log10_of_D_at_the_edge": {"r²SCAN": -16.2, "HSE06": -16.3, "DD-PBE0": -20.8, "HISS": -17.6, "HSE06, relaxed": -16.0}, "proton's_over_deuteron's_in_r²SCAN": 2.3}, "200 °C": {"log10_of_D_in_cm²/s": {"r²SCAN": -12.9, "HSE06": -12.9, "DD-PBE0": -13.0, "HISS": -13.1, "HSE06, relaxed": -12.7}, "range_in_decades": 0.4, "log10_of_D_at_the_edge": {"r²SCAN": -12.9, "HSE06": -12.9, "DD-PBE0": -16.5, "HISS": -14.1, "HSE06, relaxed": -12.7}, "proton's_over_deuteron's_in_r²SCAN": 1.8}, "300 °C": {"log10_of_D_in_cm²/s": {"r²SCAN": -10.7, "HSE06": -10.7, "DD-PBE0": -10.8, "HISS": -11.0, "HSE06, relaxed": -10.6}, "range_in_decades": 0.4, "log10_of_D_at_the_edge": {"r²SCAN": -10.7, "HSE06": -10.7, "HSE06, relaxed": -10.6}, "proton's_over_deuteron's_in_r²SCAN": 1.6}, "400 °C": {"log10_of_D_in_cm²/s": {"r²SCAN": -9.2, "HSE06": -9.2, "DD-PBE0": -9.3, "HISS": -9.6, "HSE06, relaxed": -9.2}, "range_in_decades": 0.4, "log10_of_D_at_the_edge": {"r²SCAN": -9.2, "HSE06": -9.2, "HISS": -10.3, "HSE06, relaxed": -9.2}, "proton's_over_deuteron's_in_r²SCAN": 1.5}}, "Arrhenius_fit_of_D": {"activation_energy_eV": {"r²SCAN": 1.16, "HSE06": 1.17, "DD-PBE0": 1.18, "HISS": 1.15, "HSE06, relaxed": 1.14}, "log10_of_D0_in_cm²/s": {"r²SCAN": -0.5, "HSE06": -0.4, "DD-PBE0": -0.5, "HISS": -0.9, "HSE06, relaxed": -0.6}}, "notes": ["The defect was undone at 60 minima of charge +1, and the film gained under 0.05 eV at each."], "run_times": ["rough r²SCAN relaxations of a search, in our DFT code, 66 runs (168 atoms): 47 to 521 s each on 4 vCPUs (AMD EPYC, Intel Xeon).", "rough r²SCAN searches for saddles, from guesses or nudged elastic bands, with their descents, in our DFT code, 120 runs (169 atoms): 633 to 3,633 s each on 4 vCPUs (AMD EPYC, Intel Xeon).", "rough r²SCAN nudged elastic bands with twice the images, and their saddles and descents, in our DFT code (169 atoms): 738 s on 8 vCPUs (AMD EPYC).", "rough r²SCAN searches for saddles, from guesses or nudged elastic bands, with their descents, in our DFT code (169 atoms): 1,346 s on 8 vCPUs (Intel Xeon).", "r²SCAN relaxation and single point, in our DFT code, 4 runs (169 atoms): 13 to 21 s each on one H200.", "single points in HSE06, DD-PBE0, HISS, with the search for lower states, in our DFT code, 15 runs (169 atoms): 37 to 64 s each on one H200.", "HSE06 relaxation and single point, in our DFT code, 4 runs (169 atoms): 25 to 29 s each on one H200.", "the whole cell's rough r²SCAN force constants, by finite differences, in our DFT code, 15 runs (169 atoms): 119 to 204 s each on one H200.", "r²SCAN saddle search and single point, in our DFT code, 11 runs (169 atoms): 13 to 29 s each on one H200.", "HSE06 saddle search and single point, in our DFT code, 11 runs (169 atoms): 27 to 51 s each on one H200.", "the molecule H₂ in each method, in our DFT code (2 atoms): 68 s on one H200."]}